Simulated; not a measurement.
{"formula": "MgGaAlTe3Se", "space_group": "P1", "property": "Pockels effect", "method": {"name": "r²SCAN perturbation theory for χ⁽²⁾, the Raman tensors and the Born charges, and r²SCAN+rVV10 finite displacements for the vibrations at Γ, in a clamped cell at 0 K and at low optical frequency", "program": "The DFT code, with our own scripts for combining those by Veithen, Gonze and Ghosez's formula", "known_error": "In our tests on ten bulk crystals with gaps over 1.5 eV in r²SCAN, a main entry was typically 16% from the measured one and 0.6 to 1.3 times it, but three or four times off against films of AlN and GaN, and other entries were rougher."}, "notes": ["r is in Voigt's notation, with x along a, y along b and z normal to both. Symmetry gives the entries that aren't listed, and all change sign in the inverted crystal.", "Each largest value is over all polarisations of the light and directions of the field. The field's sense, which isn't given, is the one that makes r positive, and its parts' signs follow that.", "A field E changes the refractive index n by −n³rE/2.", "The electrons' and the ions' parts are given for the six largest entries only.", "The values leave out spin–orbit coupling.", "The remaining notes are on the crystal's structure and ground state.", "The gap in r²SCAN+rVV10 is typically 20 to 30% too narrow, by our tests.", "With spin–orbit coupling a gap in r²SCAN+rVV10 is usually too narrow, so it needn't be nearer the real one than the gap without."], "values": {"largest_r_pm_per_V": 5.97, "largest_n3r_pm_per_V": 108, "largest_n3r_over_the_permittivity_along_the_field_pm_per_V": 11.5, "of_the_largest_r": {"light_polarised": "at θ = 53° from z and φ = 148° from x", "field": "at θ = 61° from z and φ = 138° from x", "electrons_part_pm_per_V": 4.93, "ions_part_pm_per_V": 1.04, "clamped_permittivity_along_the_field": 9.42, "vibrations_that_give_most": [{"frequency_cm-1": 68, "part_pm_per_V": 0.89, "kinetic_energy": "67% on Te and 20% on Se"}, {"frequency_cm-1": 88, "part_pm_per_V": 0.41, "kinetic_energy": "69% on Te and 16% on Ga"}, {"frequency_cm-1": 201, "part_pm_per_V": -0.4, "kinetic_energy": "66% on Ga and 32% on Te"}]}, "r_pm_per_V": {"r52": -4.3, "r41": -4.27, "r63": -3.76, "r13": 1.05, "r51": 1.04, "r53": -0.92, "r23": -0.82, "r31": -0.82, "r11": -0.78, "r22": -0.75, "r43": -0.69, "r12": 0.62, "r42": -0.47, "r32": -0.33, "r61": 0.32, "r62": -0.27, "r21": -0.23, "r33": 0.03}, "electrons_parts_pm_per_V": {"r52": -3.62, "r41": -3.66, "r63": -3.8, "r13": 0.7, "r51": 0.69, "r53": -0.7}, "ions_parts_pm_per_V": {"r52": -0.68, "r41": -0.62, "r63": 0.04, "r13": 0.36, "r51": 0.36, "r53": -0.21}, "refractive_indices_for_light_polarised": {"at θ = 74° from z and φ = −97° from x": 2.555, "at θ = 72° from z and φ = −2° from x": 2.58, "at θ = 24° from z and φ = 133° from x": 2.642}}, "structure": {"cell": {"a": 6.045, "b": 6.12, "c": 7.111, "alpha": 115.19, "beta": 113.92, "gamma": 90.94}, "sites": [["Mg", "1a", 0, 0, 0], ["Ga", "1a", 0.4735, 0.4727, 0.9912], ["Al", "1a", 0.2389, 0.712, 0.4775], ["Te", "1a", 0.0914, 0.5681, 0.7147], ["Te", "1a", 0.5966, 0.1132, 0.7126], ["Te", "1a", 0.8517, 0.858, 0.2654], ["Se", "1a", 0.377, 0.3757, 0.2534]], "relaxed_in": "r²SCAN+rVV10", "starting_structure": "a calculated one from the Open Quantum Materials Database"}, "ground_state": {"method": "r²SCAN+rVV10", "program": "dft", "energy_above_hull_meV_per_atom": 27, "magnetic_order": "none"}, "notes_on_the_results": {"notes": ["The electrons' response keeps r²SCAN's own gap, which is about 2.0 eV on its k-mesh, though a mesh can miss the band edges. The cell is clamped, as above its acoustic resonances, so the part that a piezoelectric strain adds is left out.", "The product n³r is largest for about the same light and field as r.", "The ratio of n³r to the clamped permittivity along the field is largest for about the same light and field as r."]}, "run_times": {"this_property": ["r²SCAN DFPT Raman tensors and χ⁽²⁾ with their ground state (7 atoms, 4×4×4 k-mesh, 180-point k-mesh for the density and further k-points of its own for the field's response): 11 min on 16 vCPUs (Intel Xeon).", "r²SCAN+rVV10 finite-difference Γ-point phonons with their ground state (7 atoms, 96 k-points): 75 s on 16 vCPUs (AMD EPYC).", "r²SCAN DFPT permittivity and Born charges with their ground state (7 atoms, 96 k-points, further k-points of its own for the field's response): 50 s on 16 vCPUs (AMD EPYC).", "Together these used 3.4 vCPU-hours."]}}